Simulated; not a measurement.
{"formula": "Tl3BO3", "space_group": "P6_3/m", "property": "spin–orbit splittings at the band edges", "method": {"name": "r²SCAN with spin–orbit coupling", "program": "dft", "known_error": "In our tests on 11 semiconductors with no atom heavier than tellurium, r²SCAN's split-off energies were typically 5% under the measured ones (in Carrier and Wei, arXiv:cond-mat/0403409), while its gaps are usually too narrow, and its spin splittings have had only one test against measurement (Sakano et al., arXiv:1205.3005)."}, "notes": ["The bands, and so the gap, were made self-consistent with spin–orbit coupling, with no atom moved.", "The crystal has an inversion, which with time reversal keeps every level twofold, so no band's spins are split.", "Coordinates of k are in the reciprocal axes of the conventional cell.", "The remaining notes are on the crystal's structure and ground state.", "The gap in r²SCAN is typically 20 to 30% too narrow, by our tests."], "values": {"r²SCAN_gap_without_the_coupling_eV": 1.65, "r²SCAN_gap_with_the_coupling_eV": 1.63, "valence_top_at": "near k = (0, 0, 0.18)", "conduction_bottom_at": "Γ", "valence_spin_splitting_meV": 0, "valence_spin_splitting_coefficient_α_eV_Å": 0, "conduction_spin_splitting_meV": 0, "conduction_spin_splitting_coefficient_α_eV_Å": 0}, "structure": {"cell": {"a": 9.317, "c": 3.737}, "sites": [["Tl", "6h", 0.3567, 0.0588, 0.25], ["B", "2c", "1/3", "2/3", 0.25], ["O", "6h", 0.1621, 0.5906, 0.25]], "relaxed_in": "r²SCAN", "starting_structure": "a measured one from the Crystallography Open Database"}, "ground_state": {"method": "r²SCAN", "program": "dft", "energy_above_hull_meV_per_atom": 0, "magnetic_order": "none"}, "notes_on_the_results": {"notes": ["Without the coupling, neither edge is a threefold level that lies clear of the other bands, so no split-off energy is given."]}, "run_times": {"this_property": ["r²SCAN+SOC single point with band energies (14 atoms, 54 k-points, with a search for the band edges over many further k-points): 9 s on 16 vCPUs (AMD EPYC)."]}}